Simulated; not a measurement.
{"formula": "AlPSe4", "space_group": "C2/c", "property": "spin–orbit splittings at the band edges", "method": {"name": "r²SCAN with spin–orbit coupling", "program": "dft", "known_error": "In our tests on 11 semiconductors with no atom heavier than tellurium, r²SCAN's split-off energies were typically 5% under the measured ones (in Carrier and Wei, arXiv:cond-mat/0403409), while its gaps are usually too narrow, and its spin splittings have had only one test against measurement (Sakano et al., arXiv:1205.3005)."}, "notes": ["The bands, and so the gap, were made self-consistent with spin–orbit coupling, with no atom moved.", "The crystal has an inversion, which with time reversal keeps every level twofold, so no band's spins are split.", "Coordinates of k are in the reciprocal axes of the conventional cell.", "The remaining notes are on the crystal's structure and ground state.", "The gap in r²SCAN+rVV10 is typically 20 to 30% too narrow, by our tests."], "caution": "The crystal's structure or ground state is in some doubt; see the notes after the results.", "values": {"r²SCAN_gap_without_the_coupling_eV": 1.66, "r²SCAN_gap_with_the_coupling_eV": 1.67, "valence_top_at": "near k = (0.67, 0, −0.33)", "conduction_bottom_at": "zone-boundary point k = (1, 0, 0)", "valence_spin_splitting_meV": 0, "valence_spin_splitting_coefficient_α_eV_Å": 0, "conduction_spin_splitting_meV": 0, "conduction_spin_splitting_coefficient_α_eV_Å": 0}, "structure": {"cell": {"a": 11.157, "b": 5.969, "c": 11.223, "beta": 115.99}, "sites": [["Al", "4e", 0, 0.0608, 0.25], ["P", "4e", 0, 0.5603, 0.25], ["Se", "8f", 0.046, 0.2113, 0.9211], ["Se", "8f", 0.1722, 0.3333, 0.2953]], "relaxed_in": "r²SCAN+rVV10", "starting_structure": "a calculated one from the Open Quantum Materials Database"}, "ground_state": {"method": "r²SCAN+rVV10", "program": "dft", "energy_above_hull_meV_per_atom": 18, "magnetic_order": "none"}, "notes_on_the_results": {"notes": ["Without the coupling, neither edge is a threefold level that lies clear of the other bands, so no split-off energy is given.", "The remaining notes are on the crystal's structure and ground state.", "The crystal's relaxation began in space group P-1 with 12 atoms in the primitive cell, and ended within 0.03 Å of the higher symmetry of space group C2/c.", "The crystal lies 18 meV per atom above another structure of this formula, one built by analogy with a form of AlPS₄, in space group P-42c."]}, "run_times": {"this_property": ["r²SCAN single point (12 atoms, 32 k-points): 10 s on 4 vCPUs (AMD EPYC).", "r²SCAN single point (12 atoms, 140 k-points): 17 s on 16 vCPUs (AMD EPYC).", "r²SCAN single point with band energies (12 atoms, 32 k-points, bands at 112 k-points): 12 s on 16 vCPUs (AMD EPYC).", "r²SCAN single point with band energies, 2 runs (12 atoms, 32 k-points): 12 s (bands at 15 k-points) and 15 s (bands at 22 k-points) on 4 vCPUs (AMD EPYC).", "r²SCAN+SOC single point with band energies (12 atoms, 32 k-points, with a search for the band edges over many further k-points): 29 s on 16 vCPUs (AMD EPYC).", "Together these used 18 vCPU-minutes."]}}